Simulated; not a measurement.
{"formula": "SrAu3Ge", "space_group": "P4/nmm", "property": "orbital make-up of the electronic states", "method": {"name": "r²SCAN, with Löwdin's projections of the states", "program": "our DFT code", "known_error": "In our tests on 61 crystals, our DFT code and VASP agreed within 0.05 eV on a centre and 1 point on a share nine times in ten, but another choice of orbitals often changes a share by 10 to 60% of itself, and typically moves a centre by 0.1 eV, or by 0.3 for an early metal's d and 0.7 for a metal's p."}, "notes": ["Our DFT code projects the states on free atoms' orbitals, made orthogonal by Löwdin's method, and our own script averages over energy, so counts and shares are approximate.", "A shell's centre is the mean energy of the middle 80% of its filled states, over all its element's atoms, and its marks are the means around their 10% and 90% points. Its count includes its share of the bonds, so a formally empty shell has one too.", "Energies are from the Fermi level, and states are counted down to −12 eV, or −17 for Ge 4s and Ge 4p. A shell may have gaps between its marks, so its centre is a mean and needn't be a level. Weight in a distant band can pull a mark far out, and the centre too.", "Densities of states are of both spins, and are converged to about 5%, except beside narrow peaks and in dips. Those at the Fermi level are averaged over about 0.1 eV, so beside a steep edge they take in its tail.", "The empty d shell of Sr is projected on for the shares, and not for the counts.", "The d shell of Sr is wide enough to take in part of the neighbours' states, so its weight at the Fermi level can be too high.", "These states are calculated without spin–orbit coupling, which would split Au 5d."], "caution": "Some of these results are doubtful; see the notes after them.", "values": {"filled_shells": {"Au 5d": {"electrons_per_atom": 9.7, "centre_eV": -4.77, "lower_mark_eV": -6.2, "upper_mark_eV": -3.2}, "Ge 4s": {"electrons_per_atom": 1.6, "centre_eV": -9.2, "lower_mark_eV": -10.9, "upper_mark_eV": -2.7}, "Ge 4p": {"electrons_per_atom": 3.4, "centre_eV": -3.66, "lower_mark_eV": -6.8, "upper_mark_eV": -0.9}}, "states_at_the_fermi_level_per_eV_per_atom": 0.43, "mean_states_per_eV_per_atom_in_ranges_from_the_fermi_level": {"−1.5 to 0 eV": 0.32, "−0.3 to 0 eV": 0.38, "0 to 0.3 eV": 0.39, "0 to 1.5 eV": 0.37}, "shares_at_the_fermi_level_percent": {"Sr 4d": 27, "Ge 4p": 15, "Au 5d": 10, "Ge 4s": 4, "the rest": 44}, "states_at_the_fermi_level_per_eV_per_atom_of_its_element": {"Sr 4d": 0.57, "Au 5d": 0.072, "Ge 4s": 0.091, "Ge 4p": 0.33}}, "structure": {"origin_choice": 2, "cell": {"a": 6.306, "c": 5.568}, "sites": [["Sr", "2a", 0.75, 0.25, 0], ["Au", "2c", 0.25, 0.25, 0.1756], ["Au", "4e", 0, 0, 0.5], ["Ge", "2c", 0.25, 0.25, 0.7309]], "relaxed_in": "r²SCAN", "starting_structure": "a measured one from the Crystallography Open Database"}, "ground_state": {"method": "r²SCAN", "program": "our DFT code", "energy_above_hull_meV_per_atom": 0, "magnetic_order": "none"}, "notes_on_the_results": {"notes": ["Within 1.5 eV of the Fermi level the density of states, per eV and atom and averaged over about 0.1 eV, is highest (0.54) at the lower end of that range. Within 1.5 eV of the Fermi level it is lowest (0.12) at −0.55 eV.", "The rest of the states lies in shells that aren't named, such as most elements' outer s, or in no orbital, as between the atoms. At the Fermi level it is so large that the named shells are a poor description. Most metals' empty p shells aren't projected on, so their neighbours' counts and shares take in part of that weight."]}, "run_times": {"this_property": ["Our DFT code, r²SCAN single point with density of states, 2 runs (10 atoms, 252 k-points, 1,452-point k-mesh for the density of states): 14 to 26 s each on 16 vCPUs (AMD EPYC).", "Of these, the runs added for the analysis of the shells (methods run: r²SCAN) used 6.9 vCPU-minutes.", "Of these, the runs added for the analysis of the Fermi level (methods run: r²SCAN) used 3.7 vCPU-minutes.", "A calculation may also rest on runs that weren't added for it."]}}